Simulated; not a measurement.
{"formula": "PuZnPO", "space_group": "R-3m", "property": "magnetic ordering temperature, exchange couplings and magnons", "method": {"name": "r²SCAN fit to collinear orders' energies, with a classical Monte Carlo", "program": "The DFT code and UppASD 6.0.2", "known_error": "Our tests had too few crystals with such spins to give its error."}, "notes": ["These values belong to the calculated collinear order, which may well not be the real one, and another order would have others.", "The couplings are from the energies of collinear orders, with the relaxed crystal held. 15 runs were made, in cells of up to 32 atoms. The k-meshes have 36 to 169 points. The order's distortion, which is averaged out of the structure, is left out of these runs too. It lowers the calculated order, so the model can understate that order's stability and its ordering temperature.", "The Curie–Weiss temperature is much rougher than an ordering temperature, and can have the wrong sign where couplings compete.", "With the same couplings, quantum spins S would have mean-field and Curie–Weiss temperatures (S + 1)/S times as large as these classical ones.", "The remaining notes are on the crystal's structure and ground state.", "A partly filled 5f shell has several states in r²SCAN, and a calculation can end in one that is up to 0.1 eV per atom above the lowest, with another gap and another ranking of the magnetic orders.", "r²SCAN puts the filled 5f levels of plutonium too high and the empty ones too low, so the real gap may be much wider than r²SCAN's.", "The ground state's two gaps alone don't show whether spin–orbit coupling has inverted the bands.", "r²SCAN can choose the wrong magnetic order, or give one to a crystal that really has none."], "caution": "Some of these results are doubtful; see the notes after them.", "values": {"neel_temperature_K": null}, "structure": {"cell": {"a": 3.947, "c": 30.783}, "sites": [["Pu", "6c", 0, 0, 0.1183], ["Zn", "6c", 0, 0, 0.3036], ["P", "6c", 0, 0, 0.3861], ["O", "6c", 0, 0, 0.1941]], "relaxed_in": "r²SCAN", "starting_structure": "a calculated one, made by putting other elements into a structure from the Materials Project or the Crystallography Open Database and relaxing it with the learned potential PET-OMat"}, "ground_state": {"method": "r²SCAN", "program": "dft", "energy_above_hull_meV_per_atom": 0, "magnetic_order": "antiferromagnetic"}, "notes_on_the_results": {"notes": ["The fit is too poor for any of the figures below to be given as a value. Such a misfit comes from couplings of more than two spins, from orbitals that are filled differently in different orders, or from longer couplings than could be fitted.", "They are fitted to E = −Σ J e·e over pairs of unit vectors, so a positive J favours parallel spins. There are 6 couplings, out to 7.3 Å, which take in those of longer bonds. Of the couplings, 2 are too small to tell from none, and taken as none. The fit misses the energies by 8.6 meV per spin, where those energies span 54 meV per spin. The spins are Pu 5.0 μB, by the orders' net moments. Spin–orbit coupling is left out, and the functional describes the f moments of Pu badly, so what follows may be far from the truth.", "The chief couplings in meV, each with the first atom's number of such neighbours and how their spins lie: Pu–Pu +6.8 (3 at 3.75 Å, 33% opposed), −6.6 (3 at 5.44 Å, opposed), +6.0 (6 at 6.84 Å, 67% opposed), −13.8 (1 at 7.28 Å, opposed).", "All of one atom's couplings add up to: Pu +28.5 meV. In such a sum each counts as positive where it favours this order. In the model, parallel spins lie 2.7 meV per spin above this order, with the structure held.", "Cooled in UppASD, the model ends in a spiral or canted state, 12 meV per spin below this order. That gain is 46.2% of the cooled state's energy. In that state the Pu–Pu pairs at 5.44 Å that are opposed in this order have a mean cosine of −0.24, and the Pu–Pu pairs at 6.84 Å that are opposed in this order have a mean cosine of +0.84. The gain is under twice what the fit misses its own energies by, so it doesn't show which state is really lower.", "In a classical Monte Carlo (UppASD) the cooled state orders at 122 K, against 205 K in mean field. That state isn't the collinear order that was calculated. The Curie–Weiss temperature is +89 K for these classical spins.", "The remaining notes are on the crystal's structure and ground state.", "The ground state's moments on plutonium are the spins alone, without the orbital moments that spin–orbit coupling brings. The real moments on plutonium, and their order, may be quite different, or they may vanish.", "In its magnetic order, a distortion strains the crystal by up to 0.6% and shifts atoms by up to 0.02 Å, which is averaged out in the structure that is given."]}, "run_times": {"this_property": ["r²SCAN single point, 11 runs (spin-polarised): from 55 s (16 atoms, 72 k-points) to 11 min (32 atoms, 48 k-points) on 16 vCPUs (Intel Xeon), summing to 53 min.", "r²SCAN single point, 4 runs (spin-polarised): from 55 s (8 atoms, 169 k-points) to 1.9 min (16 atoms, 100 k-points) on 4 vCPUs (Intel Xeon), summing to 5.2 min.", "UppASD, classical Heisenberg Monte Carlo temperature scan with the model's ground state (4 spins and 26 couplings per cell, supercells of some thousands of spins): 28 s on 16 vCPUs (AMD EPYC).", "Together these used 15 vCPU-hours."]}}